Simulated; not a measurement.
{"material": "amorphous Si₁₁Se₈₉", "family": "selector and phase-change alloys", "design": {"base": "Se", "second": "Si", "second_percent": 11, "third": null, "third_percent": 0, "fourth": null, "fourth_percent": 0}, "nominal_atomic_percent": {"Se": 89.0, "Si": 11.0}, "method": "A learned potential (a NEP) cooled 6 melts of about 100 atoms (starting temperature 1200 K) at 0.7 K/ps, under 0.3 GPa, and another, PET-MAD, annealed them. r²SCAN+rVV10 then relaxed each glass's atoms and volume at 0 K. The melts were cooled under a load, which was chosen to bring six trial glasses near their measured densities. So fast a quench leaves more disorder than a real glass has, and the composition may really crystallise or unmix. VASP then calculated the cells in r²SCAN+rVV10 at one k-point, without spin. A cell counts as relaxed if no force is over 0.15 eV/Å. A learned potential proposes how the ions follow a strain or a field, and directions in which it slides are pinned. That can leave one cell's modulus a fifth too high. The moduli are Voigt's averages, an upper bound. Neighbours are counted within 0.4 Å of the sum of their covalent radii but not across four-membered rings, and their means are over the atoms. The mean bond length averages each kind of bond's median. The formation energy is from the elements' crystals and molecules, whose runs had their own cutoff and k-meshes, with no correction. The electrons' responses are plain r²SCAN's. The spectrum is of independent electrons on a finer mesh, with the empty bands raised by HSE06's shift. Tauc's line is fitted where α is 100,000 to 400,000 per cm. The index is at 1550 nm, from that spectrum alone. The index leaves out the defects' absorption, below the Tauc gap or under 0.25 eV in r²SCAN. A nearly gapless cell's index can be a fifth from the others'.", "check_against_measurements": {"summary": "Against measurements on chalcogenide films and glasses, this method's mean error, and its root-mean-square error in a change, were: density 3% low and 4% (32 cases, and 1 with no value); Young's modulus 14% low and 20% (32 cases); index 7% high and 11% (18 cases); dielectric constant κ 4% high and 24% (8 cases, and 2 with no value); Tauc gap 22% low and 29% (27 cases). Over amorphous materials of all sorts, they were 1% high and 2% for 50 bond lengths, and 1% high and 13% for 53 coordination numbers. Between like materials the Tauc gap did no better than predicting no change. There were too few cases to judge dielectric constant κ. No formation energy or thermal conductivity was compared.", "properties": {"density": {"bar": "met", "least_change_taken_as_resolved": "10%"}, "Young's modulus": {"bar": "missed, with an error in a change of 20%, against a bar of 13% and 44% for predicting no change", "least_change_taken_as_resolved": "22%"}, "refractive index": {"bar": "missed, with an error in a change of 11%, against a bar of 3.5% and 22% for predicting no change", "least_change_taken_as_resolved": "13%"}, "mean bond length": {"bar": "missed, with an error in a change of 2.7% among films, against a bar of 2% and 22% for predicting no change", "least_change_taken_as_resolved": "4%"}, "mean coordination number": {"bar": "missed, with an error in a change of 13% (15% among films), against a bar of 10% and 69% for predicting no change", "least_change_taken_as_resolved": "17%"}}, "failed": {"Tauc gap, between like materials": "an error in a change of 29%, against a bar of 9% and 24% for predicting no change"}}, "remarks": ["Tauc's line is fitted to the cells' mean r²SCAN spectrum of independent electrons, raised by that much, where α is 100,000 to 400,000 cm⁻¹."], "density_g_per_cm3": {"mean": 3.95, "standard_error": 0.011, "cells": 6}, "youngs_modulus_gpa": {"mean": 11.928, "standard_error": 0.483, "cells": 6}, "refractive_index": {"mean": 2.46, "standard_error": 0.02, "cells": 4}, "static_dielectric_constant": {"mean": 7.303, "standard_error": 0.198, "cells": 4}, "tauc_gap_ev": {"mean": 1.592, "standard_error": 0.069, "cells": 4}, "mean_coordination": {"mean": 2.217, "standard_error": 0.003, "cells": 6}, "mean_bond_length_angstrom": {"mean": 2.335, "standard_error": 0.002, "cells": 6}, "formation_energy_ev_per_atom": {"mean": -0.072, "standard_error": 0.002, "cells": 6}, "reuss_lower_bound_on_youngs_modulus_gpa": 10.365, "neighbours": {"Se": {"Se": {"number": 1.502, "median_distance_angstrom": 2.363}, "Si": {"number": 0.494, "median_distance_angstrom": 2.293}}, "Si": {"Se": {"number": 4.0, "median_distance_angstrom": 2.293}}}, "spectrum": {"note": "Near and below the gap it includes the defect states that so fast a quench leaves.", "photon_energy_ev": [0.6, 1.1, 1.6, 2.1, 2.6, 3.1, 3.6, 4.1, 4.6], "epsilon_2": [0.0, 0.0, 0.07, 0.889, 3.178, 4.882, 6.075, 6.431, 5.997]}, "notes_on_the_results": {"remarks": ["HSE06's highest filled and lowest empty levels at Γ, which may be a defect's, lie 1.39, 2.12, 1.97, 1.89 eV apart in the cells. It puts the six levels on each side of the gap 0.64 eV further apart, on average, than r²SCAN does.", "The cells' own indices are 2.504, 2.408, 2.451, 2.475, and those cells' mean density is 3.938 g/cm³."]}, "run_times": ["melt and quench on a learned NEP in LAMMPS, and an anneal on PET-MAD-S 1.6, 6 runs (100 atoms): 1,051 to 1,224 s each on 4 vCPUs (AMD EPYC).", "r²SCAN+rVV10 relaxation in VASP, 6 runs (100 atoms): 1,318 to 1,938 s each on 16 vCPUs (AMD EPYC).", "r²SCAN response to a field in VASP, 4 runs (100 atoms): 1,537 to 2,838 s each on 16 vCPUs (AMD EPYC).", "r²SCAN+rVV10 force constants in VASP, 4 runs (100 atoms): 404 to 847 s each on 16 vCPUs (AMD EPYC, Intel Xeon).", "r²SCAN+rVV10 elastic constants in VASP, 6 runs (100 atoms): 848 to 1,356 s each on 16 vCPUs (AMD EPYC, Intel Xeon).", "HSE06 levels in VASP, 4 runs (100 atoms): 176 to 279 s each on 16 vCPUs (AMD EPYC).", "r²SCAN optical spectrum in VASP, 4 runs (100 atoms): 420 to 645 s each on 16 vCPUs (AMD EPYC, Intel Xeon)."]}